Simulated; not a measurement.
{"formula": "BaSr8As6", "space_group": "R-3", "property": "orbital make-up of the electronic states", "method": {"name": "r²SCAN+rVV10, with Löwdin's projections of the states", "program": "our DFT code", "known_error": "In our tests on 61 crystals, our DFT code and VASP agreed within 0.05 eV on a centre and 1 point on a share nine times in ten, but another choice of orbitals often changes a share by 10 to 60% of itself, and typically moves a centre by 0.1 eV, or by 0.3 for an early metal's d and 0.7 for a metal's p."}, "notes": ["Our DFT code projects the states on free atoms' orbitals, made orthogonal by Löwdin's method, and our own script averages over energy, so counts and shares are approximate.", "A shell's centre is the mean energy of the middle 80% of its filled states, over all its element's atoms, and its marks are the means around their 10% and 90% points. Its count includes its share of the bonds, so a formally empty shell has one too.", "Energies are from the valence-band top, and states are counted down to −17 eV. A shell may have gaps between its marks, so its centre is a mean and needn't be a level. Weight in a distant band can pull a mark far out, and the centre too.", "The shares of the highest filled and the lowest empty state are means over any states that are degenerate with them. Those within 0.3 eV can differ, since a flatter band nearby can outweigh that state.", "The rest of the states lies in shells that aren't named, such as most elements' outer s, or in no orbital, as between the atoms. Most metals' empty p shells aren't projected on, so their neighbours' counts and shares take in part of that weight.", "The empty d shells of Ba and Sr are projected on for the shares, and not for the counts.", "The d shells of Ba and Sr are wide enough to take in part of the neighbours' states, so their weight in the filled states can be too high.", "These states are calculated without spin–orbit coupling, which would split Ba 5p."], "caution": "The crystal's structure or ground state is in some doubt; see the notes after the results.", "structure": {"cell": {"a": 9.054, "c": 20.984}, "sites": [["Ba", "3a", 0, 0, 0], ["Sr", "6c", 0, 0, 0.3328], ["Sr", "18f", 0.001, 0.3357, 0.774], ["As", "18f", 0.001, 0.3386, 0.9258]], "relaxed_in": "r²SCAN+rVV10", "starting_structure": "a calculated one from the Alexandria database"}, "values": {"filled_shells": {"Ba 5p": {"electrons_per_atom": 6.0, "centre_eV": -13.5, "lower_mark_eV": -13.6, "upper_mark_eV": -13.3}, "As 4s": {"electrons_per_atom": 1.8, "centre_eV": -9.3, "lower_mark_eV": -9.5, "upper_mark_eV": -9.2}, "As 4p": {"electrons_per_atom": 5.0, "centre_eV": -1.27, "lower_mark_eV": -2.2, "upper_mark_eV": -0.6}}, "shares_within_0.3_eV_of_the_valence_band_top_percent": {"As 4p": 78, "Sr 4d": 16, "As 4s": 2, "Ba 5d": 1, "the rest": 3}, "shares_within_0.3_eV_of_the_conduction_band_bottom_percent": {"Sr 4d": 75, "Ba 5d": 15, "As 4p": 7, "the rest": 3}, "shares_of_the_highest_filled_state_percent": {"As 4p": 85, "Sr 4d": 10, "As 4s": 3, "the rest": 2}, "shares_of_the_lowest_empty_state_percent": {"Sr 4d": 80, "Ba 5d": 14, "As 4p": 3, "the rest": 2}}, "ground_state": {"method": "r²SCAN+rVV10", "program": "our DFT code", "energy_above_hull_meV_per_atom": 24, "magnetic_order": "none"}, "notes_on_the_results": {"notes": ["The highest energy at which Ba 5p holds most of the states is −13.45 eV, and the next band begins 3.60 eV above that.", "The remaining notes are on the crystal's structure and ground state.", "At its size, the gap in r²SCAN+rVV10 is typically 20 to 40% too narrow, by our tests, and can be under half the real one."]}, "run_times": {"this_property": ["Our DFT code, r²SCAN+rVV10 single point with density of states, 2 runs (15 atoms, 4×4×4 k-mesh, 8×8×8 k-mesh for the density of states): 44 to 55 s each on 16 vCPUs (AMD EPYC).", "Of these, the runs added for the analysis of the shells (methods run: r²SCAN+rVV10) used 15 vCPU-minutes.", "Of these, the runs added for the analysis of the band edges (methods run: r²SCAN+rVV10) used 12 vCPU-minutes.", "A calculation may also rest on runs that weren't added for it."]}}